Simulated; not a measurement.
{"formula": "ZnV2O6", "space_group": "C2/m", "property": "point defect", "of": {"defect": "interstitial V"}, "method": {"name": "HSE06 supercell at one k-point, with the atoms relaxed from where r²SCAN left them after a search in PBEsol, and corrected for its size, with r²SCAN's changes of energy in a larger supercell of 144 atoms", "program": "VASP 6.6.1, with our DFT code for the band gap and the permittivities, and pydefect 0.10.1 for the correction", "known_error": "This sort of defect wasn't checked systematically, but donors' levels deeper than 0.1 eV were 0.3 eV from measured ones on average, and anion vacancies' 0.5 eV; those tests had no larger supercell and no relaxation in the hybrid."}, "notes": ["Charges from +5 to +1 were calculated, in a supercell of 72 atoms whose images lie 9.6 Å apart. There, at one mean-value k-point, away from Γ, VASP relaxed 44 defect structures with PBEsol, and then, with r²SCAN, the best at each charge that the defect held. A relaxation stops, often at its first step in the second functional, once it is predicted to gain under 4 meV more in the first or 8 meV in the second, and that gain is counted. One that runs out of steps may have up to 50 meV left. The size correction (after Kumagai and Oba) uses a static permittivity of 10 to 27 by axis.", "Only its likeliest places were calculated, so a lower one may have been missed. Only the nearest neighbours are listed, so longer bonds may be left out.", "In such a compound of V, HSE06's gap may be too wide as well as too narrow, and the levels' depths err with it.", "The remaining notes are on the crystal's structure and ground state.", "A measured crystal that otherwise matches it is reported with a distortion to a lower symmetry, which the calculated one lacks.", "In our tests on thirteen oxides of pentavalent V, the gap in r²SCAN was from 13% narrower than the measured one to 30% wider, and more often wider."], "structure": {"cell": {"a": 9.265, "b": 3.478, "c": 6.632, "beta": 110.34}, "sites": [["Zn", "2a", 0, 0, 0], ["V", "4i", 0.1958, 0, 0.6607], ["O", "4i", 0.0379, 0, 0.7276], ["O", "4i", 0.3059, 0, 0.4325], ["O", "4i", 0.3458, 0, 0.8888]], "relaxed_in": "r²SCAN", "starting_structure": "a calculated one from the Materials Project"}, "values": {"host_band_gap_eV": 3.99, "stable_charges": [5, 4, 2, 1, 0], "further_charges_may_be_stable": true, "transition_levels": [{"charges": "+5/+4", "above_valence_band_eV": 1.45, "below_conduction_band_eV": 2.54}, {"charges": "+4/+2", "above_valence_band_eV": 1.77, "below_conduction_band_eV": 2.22}, {"charges": "+2/+1", "above_valence_band_eV": 3.31, "below_conduction_band_eV": 0.67}, {"charges": "+1/0", "above_valence_band_eV": null, "below_conduction_band_eV": null}]}, "ground_state": {"method": "r²SCAN", "program": "our DFT code", "energy_above_hull_meV_per_atom": 4, "magnetic_order": "none"}, "repeats": [{"of": "the study of a defect in HSE06", "report": ["Where the record gives no value, any figure that this repeat has for it isn't a value either.", "Our DFT code repeated one HSE06 run for each charge that counts, on the structure that was picked from VASP's runs, with its own PAW files. Counting from the valence-band top, it has (+5/+4) at 1.56 eV (1.45 eV); (+4/+2) at 1.88 eV (1.77 eV); (+2/+1) at 3.47 eV (3.31 eV); (+1/0) not settled (not settled). The defect's emission peaks at 1.36 eV (1.47 eV). The band is 0.55 eV wide (0.56 eV) at 300 K, but that keeps the phonons' energy from VASP's forces. The light is that of the transition that was picked from VASP's levels, and its relaxation is 0.61 eV (0.62 eV). VASP's values are in brackets. The relaxations, the gap, the step from the supercell's k-point to the true valence-band top and the permittivity weren't repeated. Our DFT code's orbitals weren't examined, so VASP's runs decide which states count. The larger supercell wasn't repeated, so our DFT code's energies are the first one's, with the changes that VASP found in the larger.", "The light's figures are only for information in both codes.", "The repeat doesn't remove any doubt that the notes give."], "run_times": {"this_calculation": ["Our DFT code, HSE06 single point, 7 runs (1 k-point): from 49 s (72 atoms) to 2.6 min (73 atoms, spin-polarised, charged cell) on 16 vCPUs (AMD EPYC), summing to 12 min.", "pydefect, finite-size charge corrections, 6 runs: 2 to 3 s each on 4 vCPUs (AMD EPYC), summing to 17 s.", "Our DFT code, r²SCAN single point with band energies (9 atoms, 240 k-points, bands at 26 k-points): 12 s on 4 vCPUs (AMD EPYC).", "Together these used 3.3 vCPU-hours."]}}], "notes_on_the_results": {"notes": ["VASP then relaxed the perfect cell and five of the defect's structures in HSE06, on the same lattice. The perfect cell's atoms moved by up to 0.04 Å, which gained 0.35 eV, and the defect's structures were given the same moves beforehand. The valence-band top is the perfect cell's highest level, moved by r²SCAN's step from its k-point to the true top. The gap of 3.99 eV is HSE06's by our DFT code on r²SCAN's structure, plus the 0.17 eV by which relaxing widened it at the cell's k-point.", "With r²SCAN, VASP also relaxed the states that are stable or nearly so in a larger supercell, of 144 atoms whose images lie 12.6 Å apart, and corrected them likewise. That changed their energies by −0.16 eV at +5, −0.08 eV at +4, +0.09 eV at +3, +0.06 eV at +2 and +0.09 eV at +1. HSE06 wasn't run in that cell, and its energies at those charges are given the same changes.", "As the Fermi level rises through the gap, the defect's charge goes from +5 to +4, then +2, then +1, then 0. (+5/+4) lies 1.45 eV above the valence-band top and 2.54 eV below the conduction-band bottom. (+4/+2) lies 1.77 eV above the valence-band top and 2.22 eV below the conduction-band bottom. It takes more than one electron at once (negative U), and there the charge +3 lies 0.13 eV higher. (+2/+1) lies 3.31 eV above the valence-band top and 0.67 eV below the conduction-band bottom. (+1/0) isn't settled: at a charge of 0, a further electron may well be held like the one before it, but this method can't show by how much. It isn't known whether the defect can turn negative.", "Counting from the valence-band top, the study from r²SCAN's energies, in HSE06's gap of 3.82 eV on r²SCAN's structure, has (+5/+4) at 1.73 eV; (+4/+2) at 2.05 eV; (+2/+1) at 3.25 eV; (+1/0) not settled. Not all of that study's levels are settled.", "At a charge of +2, with three unpaired electrons and 81% of the atoms' spin on three V, it has 4 O at 1.65 to 1.91 Å, and 2 Zn atoms have moved 0.7 Å away from it. At a charge of +4, with one unpaired electron and 84% of the atoms' spin on one V, it has 4 O at 1.63 to 1.91 Å, and 2 Zn atoms have moved 0.7 Å away from it. At a charge of +1, with two unpaired electrons and 88% of the atoms' spin on three V, it has 5 O at 1.69 to 1.98 Å, and one Zn atom has moved 0.9 Å away from it. At a charge of +5, it has 4 O at 1.63 to 1.87 Å, and 2 Zn atoms have moved 0.7 Å away from it.", "The defect's own relaxation in HSE06 gained 0.12 eV at +5, 0.30 eV at +4, 0.24 eV at +3, 0.49 eV at +2 and 0.32 eV at +1.", "The following capture's numbers are only for information, and aren't settled, since one of its two states isn't counted as stable. At a charge of +4 the defect can capture an electron from the conduction-band bottom, which frees 2.09 eV. The atoms then move, by 5.3 amu^½ Å in mass-weighted distance, and give 0.62 eV to phonons, so the emission peaks at 1.47 eV. Of that relaxation, 0.07 eV is the correction for the cell's size, mostly for the ions' polarisation beyond it. The motion and its forces are only those within the cell. By the forces that set off that motion, the phonons' mean energy is 83 meV, and so the Huang–Rhys factor is 7.5. That makes the band 0.53 eV wide at half its height in the cold, and 0.56 eV at 300 K. The two states' parabolas cross 0.87 eV up, which is the classical barrier to capture without light. Any error in HSE06's gap passes into these energies. This capture is at the level (+4/+3), 1.89 eV above the valence-band top and 2.09 eV below the conduction-band bottom. That isn't among the levels above, since the state at a charge of +3 misses being stable by 0.13 eV where it comes nearest. In that state, with two unpaired electrons and 81% of the atoms' spin on two V, it has 5 O at 1.65 to 1.96 Å, and 2 Zn atoms have moved 0.7 Å away from it.", "Where V has a partly filled d or f shell, its levels are less sure, since its starting structures and spins are r²SCAN's, and a hybrid too can misplace such a shell. At a charge of +5 the correction for the cell's size is 3.0 eV. It takes the charge as a point, and hasn't been tested here at so high a charge, so what rests on that state is less sure than usual."]}, "run_times": {"this_property": ["Our DFT code, r²SCAN single point (9 atoms, 108 k-points): 6 s on 4 vCPUs (AMD EPYC).", "Our DFT code, HSE06 single point with band energies (9 atoms, 108 k-points, bands at 6 k-points): 59 s on 16 vCPUs (AMD EPYC).", "Our DFT code, r²SCAN single point with band energies (9 atoms, 240 k-points, bands at 4 k-points): 9 s on 4 vCPUs (AMD EPYC).", "Our DFT code, r²SCAN DFPT Γ-point phonons, permittivity and Born charges with their ground state (9 atoms, 144 k-points, further k-points of its own for the field's response): 16 s on 16 vCPUs (AMD EPYC).", "pydefect, finite-size charge corrections, 64 runs: 1 to 4 s each on 4 vCPUs, summing to 2.8 min.", "Its runs, timed or not, include those on the perfect crystal, and the semilocal search for the defect's structures."]}}